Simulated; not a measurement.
{"formula": "ThIrGa", "space_group": "P-62m", "property": "orbital make-up of the electronic states", "method": {"name": "r²SCAN, with Löwdin's projections of the states", "program": "our DFT code", "known_error": "In our tests on 61 crystals, our DFT code and VASP agreed within 0.05 eV on a centre and 1 point on a share nine times in ten, but another choice of orbitals often changes a share by 10 to 60% of itself, and typically moves a centre by 0.1 eV, or by 0.3 for an early metal's d and 0.7 for a metal's p."}, "notes": ["Our DFT code projects the states on free atoms' orbitals, made orthogonal by Löwdin's method, and our own script averages over energy, so counts and shares are approximate.", "A shell's centre is the mean energy of the middle 80% of its filled states, over all its element's atoms, and its marks are the means around their 10% and 90% points. Its count includes its share of the bonds, so a formally empty shell has one too.", "Energies are from the Fermi level, and states are counted down to −12 eV, or −17 for Th 6d, Ga 4s and Ga 4p. A shell may have gaps between its marks, so its centre is a mean and needn't be a level. Weight in a distant band can pull a mark far out, and the centre too.", "Densities of states are of both spins, and are converged to about 5%, except beside narrow peaks and in dips. Those at the Fermi level are averaged over about 0.1 eV, so beside a steep edge they take in its tail.", "The rest of the states lies in shells that aren't named, such as most elements' outer s, or in no orbital, as between the atoms. Most metals' empty p shells aren't projected on, so their neighbours' counts and shares take in part of that weight.", "The d shell of Th is wide enough to take in part of the neighbours' states, so its weight in the filled states and at the Fermi level can be too high.", "The f shell of Th is empty in the free atom, so its count is mixed in from other states, and its weight in the filled states and at the Fermi level depends much on the projection.", "These states are calculated without spin–orbit coupling, which would split Ir 5d, Th 5f and Th 6d."], "caution": "The crystal's structure or ground state is in some doubt; see the notes after the results.", "values": {"filled_shells": {"Th 6d": {"electrons_per_atom": 2.7, "centre_eV": -2.91, "lower_mark_eV": -5.9, "upper_mark_eV": -0.4}, "Th 5f": {"electrons_per_atom": 0.6, "centre_eV": -2.0, "lower_mark_eV": -3.9, "upper_mark_eV": -0.3}, "Ir 5d": {"electrons_per_atom": 7.9, "centre_eV": -2.87, "lower_mark_eV": -4.2, "upper_mark_eV": -1.5}, "Ga 4s": {"electrons_per_atom": 1.1, "centre_eV": -6.5, "lower_mark_eV": -8.7, "upper_mark_eV": -1.9}, "Ga 4p": {"electrons_per_atom": 2.0, "centre_eV": -2.84, "lower_mark_eV": -6.1, "upper_mark_eV": -0.4}}, "states_at_the_fermi_level_per_eV_per_atom": 0.57, "mean_states_per_eV_per_atom_in_ranges_from_the_fermi_level": {"−1.5 to 0 eV": 0.59, "−0.3 to 0 eV": 0.67, "0 to 0.3 eV": 0.51, "0 to 1.5 eV": 0.46}, "shares_at_the_fermi_level_percent": {"Th 6d": 34, "Ga 4p": 25, "Ir 5d": 16, "Th 5f": 14, "Ga 4s": 2, "the rest": 8}, "states_at_the_fermi_level_per_eV_per_atom_of_its_element": {"Th 6d": 0.58, "Th 5f": 0.25, "Ir 5d": 0.27, "Ga 4s": 0.042, "Ga 4p": 0.44}}, "structure": {"cell": {"a": 7.223, "c": 4.093}, "sites": [["Th", "3f", 0.416, 0, 0], ["Ir", "1a", 0, 0, 0], ["Ir", "2d", "1/3", "2/3", 0.5], ["Ga", "3g", 0.7677, 0, 0.5]], "relaxed_in": "r²SCAN", "starting_structure": "a calculated one from the Materials Project"}, "ground_state": {"method": "r²SCAN", "program": "our DFT code", "energy_above_hull_meV_per_atom": 0, "magnetic_order": "none"}, "notes_on_the_results": {"notes": ["Within 1.5 eV of the Fermi level the density of states, per eV and atom and averaged over about 0.1 eV, is highest (0.79) at −0.30 eV. It stays above half of that from −2.08 to +0.62 eV, which reaches beyond those 1.5 eV. Within 1.5 eV of the Fermi level it is lowest (0.28) at +0.75 eV.", "The remaining notes are on the crystal's structure and ground state.", "Learned potentials relaxed some other structures of this formula and put them higher, and DFT didn't calculate them, so one may still be lower."]}, "run_times": {"this_property": ["Our DFT code, r²SCAN single point with density of states (9 atoms, 324 k-points, 1,936-point k-mesh for the density of states): 26 s on 16 vCPUs (AMD EPYC)."]}}